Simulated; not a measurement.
{"formula": "BaNi2Ga3", "space_group": "Cmcm", "property": "relaxed structure and formation energy", "method": {"name": "r²SCAN", "program": "dft", "known_error": "On alloys and other crystals with few anions or none in our tests, it missed measured formation enthalpies by 0.05 eV per atom and volumes by 1.5% on average. Its competing phases and elements may have used any of our builds. Put on one zero, their energies agreed within 0.13 meV per atom in nine of ten, but about one magnetic run in fifty ended in another state."}, "notes": ["A learned potential took the relaxation's first steps, and DFT finished it. No distortion of lower symmetry was looked for, except any that an order of spins or orbitals brings, so the crystal may be unstable against one.", "The hull is built from a list of measured and predicted phases of these elements, in the same method. Most of those were relaxed by a learned potential and then loosely by DFT, which in a few left the potential's cell as it was.", "In our tests the cohesive energies of 22 transition metals missed by 0.4 eV per atom on average, and a compound carries its elements' errors in proportion.", "The states at the Fermi level are averaged over about 0.1 eV.", "A label such as Ga1 counts that element's sites, in the structure's order.", "The formation energy is relative to bcc Ba, ferromagnetic fcc Ni and α-Ga.", "Our list of phases has no other structure of this formula, so none was compared."], "structure": {"cell": {"a": 10.617, "b": 7.78, "c": 5.14}, "sites": [["Ba", "4c", 0, 0.1471, 0.25], ["Ni", "8e", 0.305, 0, 0], ["Ga", "4c", 0, 0.5718, 0.25], ["Ga", "8g", 0.2028, 0.7751, 0.25]], "relaxed_in": "r²SCAN", "before_relaxation": {"source": "a calculated one from the Open Quantum Materials Database", "space_group": "Cmcm", "cell": {"a": 10.687, "b": 7.856, "c": 5.208}, "sites": [["Ba", "4c", 0, 0.1493, 0.25], ["Ni", "8e", 0.3048, 0, 0], ["Ga", "4c", 0, 0.5716, 0.25], ["Ga", "8g", 0.2016, 0.7765, 0.25]]}}, "values": {"formation_energy_eV_per_atom": -0.484, "energy_above_hull_meV_per_atom": 0, "cohesive_energy_eV_per_atom": 3.79, "band_gap_eV": 0.0, "states_at_fermi_level_per_eV_per_atom": 0.47, "unenhanced_sommerfeld_coefficient_mJ_per_K2_per_mol_of_atoms": 1.11, "density_g_per_cm3": 7.26, "volume_Å3_per_atom": 17.69, "magnetic_order": "none", "dimensions_of_bonding": 3, "is_polar": false, "nearest_neighbours_Å": {"Ni–Ga": 2.43, "Ba–Ga": 3.3}, "neighbours": {"Ba": "11 Ga at 3.30 to 3.61 Å, 2 Ba at 3.44 Å and 8 Ni at 3.67 Å", "Ni": "6 Ga (2 at 2.43 and 4 at 2.50 Å), 2 Ni at 2.57 Å and 4 Ba at 3.67 Å", "Ga1": "4 Ni at 2.50 Å, 4 Ga (2 at 2.67 and 2 at 2.80 Å) and 3 Ba (1 at 3.30 and 2 at 3.37 Å)", "Ga2": "4 Ni (2 at 2.43 and 2 at 2.50 Å), 3 Ga (1 at 2.67 and 2 at 2.79 Å) and 4 Ba (1 at 3.31, 2 at 3.41 and 1 at 3.61 Å)"}, "lowest_mixture_of_other_formulas": [{"formula": "Ni5Ga3", "space_group": "Cmmm", "share_of_atoms": 0.444, "formation_energy_eV_per_atom": -0.359, "structure_is_from": "the Materials Project"}, {"formula": "BaGa2", "space_group": "P6/mmm", "share_of_atoms": 0.333, "formation_energy_eV_per_atom": -0.577, "structure_is_from": "the Materials Project"}, {"formula": "BaNiGa2", "space_group": "Cmcm", "share_of_atoms": 0.222, "formation_energy_eV_per_atom": -0.468, "structure_is_by_analogy": true}], "energy_above_that_mixture_meV_per_atom": -28}, "notes_on_the_results": {"notes": ["The relaxed crystal is itself among the listed phases, one built by analogy with a form of CaNi₂Ga₃.", "No lower state came from starting with parallel or opposed spins."]}, "run_times": {"relaxation_and_ground_state": ["The learned potential PET-OMat, first guess at the structure, which DFT may not use (12 atoms): 10 s on 4 vCPUs (Intel Xeon).", "r²SCAN single point, 7 runs (12 atoms): from 13 s (180 k-points, light settings) to 64 s (180 k-points, spin-polarised, light settings) on 4 vCPUs (AMD EPYC), summing to 4.2 min.", "r²SCAN single point, 4 runs: from 10 s (12 atoms, 420 k-points) to 17 s (24 atoms, 90 k-points, spin-polarised, light settings) on 16 vCPUs (AMD EPYC), summing to 56 s.", "r²SCAN relaxation (12 atoms, 192 k-points, 5 steps): 12 s on 16 vCPUs (AMD EPYC).", "r²SCAN single point with band energies (12 atoms, 200 k-points, bands at 185 k-points): 18 s on 16 vCPUs (AMD EPYC).", "Together these used 40 vCPU-minutes."]}}